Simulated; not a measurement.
{"formula": "C5H9CuNO5", "space_group": "P-1", "property": "magnetic ground state among collinear orders", "method": {"name": "r²SCAN+rVV10", "program": "dft", "known_error": "On insulators without a U in our tests, it told rightly whether a magnet has a net moment or is an antiferromagnet in 124 of 135, missed measured ordered moments by 0.4 μB on average, and gave an order to 9 of 22 that really have none. Its competing phases and elements may have used any of our builds. Put on one zero, their energies agreed within 0.13 meV per atom in nine of ten, but about one magnetic run in fifty ended in another state."}, "notes": ["The moments are spins alone, and a site's is that within a sphere whose radius is about 0.4 of its atom's shortest bond.", "A label such as O2 counts that element's sites, in the structure's order.", "r²SCAN binds monovalent Cu in oxides too weakly against divalent Cu and the metal, by about 0.1 eV for each Cu atom in our test against measurement. So it makes Cu₂O unstable against CuO and Cu, though the real one is stable.", "Without a U, the gap in r²SCAN+rVV10 of a compound with moments on an open d shell can be several times too narrow."], "caution": "Some of these results are doubtful; see the notes after them.", "values": {"magnetic_order": "antiferromagnetic", "kind_of_order_is_decided_in_this_method": true, "net_moment_μB_per_formula_unit": 0.0, "site_moments_μB": {"Cu": [0.66, -0.66], "O2": [0.05, -0.05], "O3": [0.05, -0.05], "O4": [0.06, -0.06], "O5": [0.05, -0.05]}, "list_of_orders": [{"order": "the ground state's order (spins opposed in all of the Cu–Cu pairs at 2.55 Å, all at 5.91 Å, none at 6.97 Å and all at 7.72 Å)", "energy_meV_per_magnetic_atom": -43}, {"order": "spins opposed in all of the Cu–Cu pairs at 2.55 Å, all at 5.91 Å, none at 6.97 Å and none at 7.72 Å", "energy_meV_per_magnetic_atom": -43}, {"order": "spins opposed in all of the Cu–Cu pairs at 2.55 Å, all at 5.91 Å, all at 6.97 Å and none at 7.72 Å", "energy_meV_per_magnetic_atom": -42}, {"order": "spins opposed in all of the Cu–Cu pairs at 2.55 Å, all at 5.91 Å, all at 6.97 Å and all at 7.72 Å", "energy_meV_per_magnetic_atom": -42}, {"order": "parallel spins", "energy_meV_per_magnetic_atom": 0}]}, "structure": {"cell": {"a": 6.292, "b": 6.958, "c": 9.75, "alpha": 105.77, "beta": 97.47, "gamma": 107.44}, "sites": [["N", "2i", 0.1637, 0.2441, 0.5042], ["H", "2i", 0.1112, 0.7831, 0.3941], ["H", "2i", 0.0247, 0.6649, 0.0984], ["H", "2i", 0.1183, 0.1373, 0.2821], ["H", "2i", 0.1594, 0.2679, 0.7203], ["H", "2i", 0.1036, 0.4758, 0.6679], ["H", "2i", 0.3105, 0.4499, 0.1084], ["H", "2i", 0.4212, 0.1438, 0.5849], ["H", "2i", 0.449, 0.2142, 0.4237], ["H", "2i", 0.4881, 0.5839, 0.4037], ["Cu", "2i", 0.3837, 0.944, 0.8686], ["C", "2i", 0.0321, 0.1788, 0.3708], ["C", "2i", 0.0721, 0.3049, 0.6324], ["C", "2i", 0.1704, 0.7687, 0.0708], ["C", "2i", 0.366, 0.3117, 0.0757], ["C", "2i", 0.4008, 0.2549, 0.5282], ["O", "2i", 0.1727, 0.8363, 0.6538], ["O", "2i", 0.1424, 0.7689, 0.9407], ["O", "2i", 0.2992, 0.1983, 0.9427], ["O", "2i", 0.3454, 0.8723, 0.1735], ["O", "2i", 0.4896, 0.2865, 0.1763]], "relaxed_in": "r²SCAN+rVV10", "starting_structure": "a measured one from the Crystallography Open Database"}, "ground_state": {"method": "r²SCAN+rVV10", "program": "dft", "energy_above_hull_meV_per_atom": 197}, "notes_on_the_results": {"notes": ["By their coarse meshes of k-points, the list's energies can be several meV off.", "Some of its opposed spins lie within one molecule or ion, so they may only be paired there, with no long-range order.", "Its volume ends 8% smaller than in the measured structure from which it began. The calculation leaves out thermal and zero-point expansion.", "Spins are opposed in all of the Cu–Cu pairs at 2.56 Å. The spins form alternating (001) layers, 2.4 to 6.7 Å apart.", "This is the lowest state found from 22 collinear starts. The list's distances and energies, per Cu, are from rougher runs with fewer k-points, on the structure relaxed from parallel spins. With the two compared states relaxed and with the full k-points, this state lies 43 meV per Cu below parallel spins. The list leaves out further states, from −42 up."]}}